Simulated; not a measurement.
{"series": "Ni_W in monolayer WSe₂", "what_changes": "the biaxial strain", "about": "These values are gathered from the members' own records, and the series may have further members that aren't given here. A pair of members is compared in the methods that have both. The methods disagree on it if two put it in opposite orders, each by more than any stated margin, and it's otherwise too close to tell if one is within that margin. Signs are counted likewise. A percentage is null where the mean size is within the margin. Agreement between methods doesn't show that they're right.", "quantities": [{"quantity": "the neutral defect's formation energy, with every element from its own phase, in eV", "methods_and_checks": ["Plane-wave DFT, of single defects or pairs in free-standing monolayers, in cells of 72 to 252 sites at Γ, with no spin–orbit coupling. Each charge's lowest shape and spin was searched for, and charged cells are corrected to a lone defect. HSE06, r²SCAN+rVV10 and rev-vdW-DF2 are relaxed on their own lattices. The screened hybrid, whose exact exchange follows the sheet's screening, is a single point on HSE06's structure. X_Y is X on a site of Y, v a vacancy, ad an adatom and i an interstitial. The levels missed their lab check, by about 15% of the gap against 12 that were measured on substrates, and ordered those no better than chance. HSE06's type of doping was right in 24 of 26 cases. No formation energy was checked against a measurement."], "members": [{"member": "-2%", "note": "Its reservoir is a metal that HSE06 suits poorly.", "HSE06": 3.9, "r²SCAN+rVV10": 3.57, "rev-vdW-DF2": 3.49}, {"member": "0%", "note": "Its reservoir is a metal that HSE06 suits poorly.", "HSE06": 3.68, "r²SCAN+rVV10": 3.38, "rev-vdW-DF2": 3.32}, {"member": "+2%", "note": "Its reservoir is a metal that HSE06 suits poorly.", "HSE06": 3.39, "r²SCAN+rVV10": 3.13, "rev-vdW-DF2": 3.09}, {"member": "+4%", "note": "Its reservoir is a metal that HSE06 suits poorly.", "HSE06": 3.04, "r²SCAN+rVV10": 2.82, "rev-vdW-DF2": 2.8}], "agreement": {"margin": 0.1, "all methods": {"on_each_member's_sign": {"agree": 4, "disagree": 0}, "on_each_pair's_order": {"agree": 6, "disagree": 0}}, "r²SCAN+rVV10 against HSE06": {"on_each_member's_sign": {"agree": 4, "disagree": 0}, "on_each_pair's_order": {"agree": 6, "disagree": 0}, "mean_difference": -0.278, "mean_absolute_difference_as_percent_of_the_mean_size": 7.9, "mean_absolute_difference_in_changes_between_members_as_percent_of_their_mean_size": 12.9}, "rev-vdW-DF2 against HSE06": {"on_each_member's_sign": {"agree": 4, "disagree": 0}, "on_each_pair's_order": {"agree": 6, "disagree": 0}, "mean_difference": -0.328, "mean_absolute_difference_as_percent_of_the_mean_size": 9.4, "mean_absolute_difference_in_changes_between_members_as_percent_of_their_mean_size": 19.9}}}, {"quantity": "the (+1/0) level, in eV above the middle of each method's own gap", "methods_and_checks": ["Plane-wave DFT, of single defects or pairs in free-standing monolayers, in cells of 72 to 252 sites at Γ, with no spin–orbit coupling. Each charge's lowest shape and spin was searched for, and charged cells are corrected to a lone defect. HSE06, r²SCAN+rVV10 and rev-vdW-DF2 are relaxed on their own lattices. The screened hybrid, whose exact exchange follows the sheet's screening, is a single point on HSE06's structure. X_Y is X on a site of Y, v a vacancy, ad an adatom and i an interstitial. The levels missed their lab check, by about 15% of the gap against 12 that were measured on substrates, and ordered those no better than chance. HSE06's type of doping was right in 24 of 26 cases. No formation energy was checked against a measurement."], "members": [{"member": "-2%", "note": "HSE06's gap is 2.15 eV.", "HSE06": -0.83, "screened hybrid": -0.8, "r²SCAN+rVV10": -0.78, "rev-vdW-DF2": -0.69}, {"member": "0%", "note": "HSE06's gap is 2.08 eV.", "HSE06": -0.83, "screened hybrid": -0.8, "r²SCAN+rVV10": -0.77, "rev-vdW-DF2": -0.74}, {"member": "+2%", "note": "HSE06's gap is 1.79 eV.", "HSE06": -0.71, "screened hybrid": -0.69, "r²SCAN+rVV10": -0.65, "rev-vdW-DF2": -0.63}, {"member": "+4%", "note": "HSE06's gap is 1.49 eV. At the charge +1, r²SCAN+rVV10 has another shape or spin than HSE06, and rev-vdW-DF2 starts from that.", "HSE06": -0.6, "screened hybrid": -0.66, "r²SCAN+rVV10": -0.61, "rev-vdW-DF2": -0.57}], "agreement": {"margin": 0.1, "all methods": {"on_each_member's_sign": {"agree": 4, "disagree": 0}, "on_each_pair's_order": {"agree": 3, "disagree": 0, "too_close_to_tell": 3}}, "screened hybrid against HSE06": {"on_each_member's_sign": {"agree": 4, "disagree": 0}, "on_each_pair's_order": {"agree": 4, "disagree": 0, "too_close_to_tell": 2}, "mean_difference": 0.005, "mean_absolute_difference_as_percent_of_the_mean_size": 4.7, "mean_absolute_difference_in_changes_between_members_as_percent_of_their_mean_size": 34.6}, "r²SCAN+rVV10 against HSE06": {"on_each_member's_sign": {"agree": 4, "disagree": 0}, "on_each_pair's_order": {"agree": 4, "disagree": 0, "too_close_to_tell": 2}, "mean_difference": 0.04, "mean_absolute_difference_as_percent_of_the_mean_size": 6.1, "mean_absolute_difference_in_changes_between_members_as_percent_of_their_mean_size": 27.2}, "rev-vdW-DF2 against HSE06": {"on_each_member's_sign": {"agree": 4, "disagree": 0}, "on_each_pair's_order": {"agree": 3, "disagree": 0, "too_close_to_tell": 3}, "mean_difference": 0.085, "mean_absolute_difference_as_percent_of_the_mean_size": 11.4, "mean_absolute_difference_in_changes_between_members_as_percent_of_their_mean_size": 42.0}}}, {"quantity": "the (0/-1) level, in eV above the middle of each method's own gap", "methods_and_checks": ["Plane-wave DFT, of single defects or pairs in free-standing monolayers, in cells of 72 to 252 sites at Γ, with no spin–orbit coupling. Each charge's lowest shape and spin was searched for, and charged cells are corrected to a lone defect. HSE06, r²SCAN+rVV10 and rev-vdW-DF2 are relaxed on their own lattices. The screened hybrid, whose exact exchange follows the sheet's screening, is a single point on HSE06's structure. X_Y is X on a site of Y, v a vacancy, ad an adatom and i an interstitial. The levels missed their lab check, by about 15% of the gap against 12 that were measured on substrates, and ordered those no better than chance. HSE06's type of doping was right in 24 of 26 cases. No formation energy was checked against a measurement."], "members": [{"member": "-2%", "note": "HSE06's gap is 2.15 eV. At the charge -1, r²SCAN+rVV10 has another shape or spin than HSE06, and rev-vdW-DF2 starts from that.", "HSE06": 0.13, "screened hybrid": 0.26, "r²SCAN+rVV10": 0.26, "rev-vdW-DF2": 0.23}, {"member": "0%", "note": "HSE06's gap is 2.08 eV. At the charge -1, r²SCAN+rVV10 has another shape or spin than HSE06, and rev-vdW-DF2 starts from that.", "HSE06": 0.14, "screened hybrid": 0.29, "r²SCAN+rVV10": 0.27, "rev-vdW-DF2": 0.2}, {"member": "+2%", "note": "HSE06's gap is 1.79 eV. At the charge -1, r²SCAN+rVV10 has another shape or spin than HSE06, and rev-vdW-DF2 starts from that.", "HSE06": 0.25, "screened hybrid": 0.42, "r²SCAN+rVV10": 0.38, "rev-vdW-DF2": 0.32}, {"member": "+4%", "note": "HSE06's gap is 1.49 eV.", "HSE06": 0.22, "screened hybrid": 0.28, "r²SCAN+rVV10": 0.27, "rev-vdW-DF2": 0.33}], "agreement": {"margin": 0.1, "all methods": {"on_each_member's_sign": {"agree": 4, "disagree": 0}, "on_each_pair's_order": {"agree": 1, "disagree": 0, "too_close_to_tell": 5}}, "screened hybrid against HSE06": {"on_each_member's_sign": {"agree": 4, "disagree": 0}, "on_each_pair's_order": {"agree": 2, "disagree": 0, "too_close_to_tell": 4}, "mean_difference": 0.128, "mean_absolute_difference_as_percent_of_the_mean_size": 68.9, "mean_absolute_difference_in_changes_between_members_as_percent_of_their_mean_size": null}, "r²SCAN+rVV10 against HSE06": {"on_each_member's_sign": {"agree": 4, "disagree": 0}, "on_each_pair's_order": {"agree": 2, "disagree": 0, "too_close_to_tell": 4}, "mean_difference": 0.11, "mean_absolute_difference_as_percent_of_the_mean_size": 59.5, "mean_absolute_difference_in_changes_between_members_as_percent_of_their_mean_size": null}, "rev-vdW-DF2 against HSE06": {"on_each_member's_sign": {"agree": 4, "disagree": 0}, "on_each_pair's_order": {"agree": 1, "disagree": 0, "too_close_to_tell": 5}, "mean_difference": 0.085, "mean_absolute_difference_as_percent_of_the_mean_size": 45.9, "mean_absolute_difference_in_changes_between_members_as_percent_of_their_mean_size": null}}}]}